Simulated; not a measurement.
{"case": "Sn in place of Ga or In at the interface of In₀.₅Ga₀.₅As on InP(001)", "method": "The results below are calculated by density functional theory, and not measured. Each follows the name of its functional. The learned potential PET-MAD relaxed 101 starting structures. From its lowest and displacements of the best, r²SCAN in our DFT code (PAW, 500 eV, Gaussian smearing of 0.1 eV) relaxed 22 to 0.02 eV/Å on a shifted 3×3 k-mesh, and gave the listed sites' values on 7×7. The cell keeps the clean superlattice's size. HSE06, also in our DFT code, ran on the whole cell at r²SCAN's structures. Its value is its difference from r²SCAN on 2×2, added to r²SCAN's. Taking that on 2×2 with another shift instead moves the energies and shifts that are given by up to 0.01 eV. Band edges are the bulk crystal's in the same functional, placed in the cell by the potential at its atoms. For the lower density, only each region's lowest site, and any undistorted rival of a distorted one, were relaxed again by r²SCAN in a wider cell, with spin where they had it and values on 4×4. The meshes leave a change of under about 0.03 eV between the densities unresolved. A site has spin only where a moment is given. Nothing has spin–orbit coupling.", "check_against_measurements": "Eight partition energies, of B, P and As between Si or Ge and SiGe and of Be and Zn at junctions on GaAs and InP, were compared with values worked out from measured concentrations, after scaling to the measured alloy where that differed. r²SCAN had the preferred side right in all eight and missed them by 0.05 eV (root mean square), and HSE06 by 0.07 eV, against 0.12 eV for guessing no preference. Arsenic was tested only against Ge, and the values on Si are means over two ordered alloys, of which that with 25% Ge gave P no preference. No measurement tested the segregation energies to the interface itself, the shifts, the offsets, any interstitial, any other dopant or host, or any other sort of junction.", "numerical_checks": "In 13 cases at such junctions, r²SCAN single points in VASP came within 0.02 eV of our DFT code's for one segregation energy each and any shift, and a finer k-mesh moved those by up to 0.02 eV. A longer search found no lower site for that energy. In eight more, with Li, Na, Cu, Br, Tl, Pb, Sc and Cd, r²SCAN in VASP came within 0.03 eV.", "limits": "This is one ordered interface at 0 K, with one dopant atom in each cell. It has no steps, dislocations, vacancies, clusters or second phases, which can dominate a real sample, and nothing tests whether so much of the dopant would dissolve.", "interface": "Calculated figures here are r²SCAN's, unless another method is named. The cell is a coherent (001) superlattice of 28 Å of InP and 31 Å of In₀.₅Ga₀.₅As, in the zinc-blende structure, at r²SCAN's lattice constant of InP (a = 5.907 Å). The In₀.₅Ga₀.₅As is stretched by 0.3% in the plane. The In₀.₅Ga₀.₅As is an ordered stand-in for the random alloy, in which every As has two In and two Ga neighbours. Its cations have the CuAu order, along an axis in the interface's plane. At both interfaces the InP ends in In, which bonds to As. The atoms and the period were relaxed in r²SCAN from the ideal lattice's sites. No intermixed or stepped interface was tried, and there are no dislocations.", "definitions": "The segregation energy is that of the cell with Sn on the lowest site found at the interface, less that with it on the lowest found in one side's interior, both in place of Ga or In. It is negative where the dopant prefers the interface, which reaches from about 4.0 Å under the boundary to 3.0 Å over it. The boundary is the height at which InP, below, meets In₀.₅Ga₀.₅As. The energies in sites count from that lowest site at the interface. Every cell is neutral and has one dopant, so in an interior too the dopants form a sheet. Its carriers can pass to the other side, 1 to 2 nm away, so that reference isn't a bulk crystal's at a set Fermi level. The shift is the rise that the dopant gives to the bands of In₀.₅Ga₀.₅As against those of InP, from the electrostatic potential at each side's deep atoms, followed along its slope to the boundary. Only one of the cell's two interfaces is doped. An offset is the edge of In₀.₅Ga₀.₅As less that of InP. Sites that replace different atoms are compared at the chemical potentials that the crystals InP, InAs and GaAs set. It wasn't tried in place of P or As or as an interstitial, where it may lie lower.", "dopant_density_in_1e14_per_cm2": 1.43, "segregation_energy_eV": {"from the interior of InP": {"r2SCAN": -0.18, "HSE06": -0.19}, "from the interior of In₀.₅Ga₀.₅As": {"r2SCAN": 0.04, "HSE06": 0.04}}, "band_offset_shift_eV": {"r2SCAN": null, "HSE06": null}, "lowest_site_at_the_interface": {"relaxed_in": "r2SCAN", "place": "the second atomic layer of In₀.₅Ga₀.₅As", "sort": "in place of In", "height_over_the_boundary_A": 2.2, "neighbours": "4 As at 2.67 to 2.68 Å", "replaces_atom": 81}, "partition_energy_eV": {"inside In₀.₅Ga₀.₅As less inside InP": {"r2SCAN": -0.22, "HSE06": -0.23}}, "band_offsets_eV": {"r2SCAN": {"clean": {"valence": 0.36, "conduction": -0.4}}, "HSE06": {"clean": {"valence": 0.4, "conduction": -0.36}}}, "at_a_lower_density_in_r2SCAN": {"dopant_density_in_1e14_per_cm2": 0.72, "segregation_energy_eV": {"from the interior of InP": -0.19, "from the interior of In₀.₅Ga₀.₅As": 0.07}, "band_offset_shift_eV": null, "neighbours_at_the_interface": "4 As at 2.64 to 2.65 Å"}, "sites": [{"relaxed_in": "r2SCAN", "place": "the interior of InP", "sort": "in place of In", "height_over_the_boundary_A": -15.6, "neighbours": "4 P at 2.61 Å", "replaces_atom": 33, "counts_as_the_interface": false, "energy_eV": {"r2SCAN": 0.18, "HSE06": 0.19}}, {"relaxed_in": "r2SCAN", "place": "the seventh atomic layer of InP", "sort": "in place of In", "height_over_the_boundary_A": -9.7, "neighbours": "4 P at 2.61 Å", "replaces_atom": 49, "counts_as_the_interface": false, "energy_eV": {"r2SCAN": 0.18}}, {"relaxed_in": "r2SCAN", "place": "the third atomic layer of InP", "sort": "in place of In", "height_over_the_boundary_A": -3.7, "neighbours": "4 P at 2.62 Å", "replaces_atom": 67, "counts_as_the_interface": true, "energy_eV": {"r2SCAN": 0.13}, "band_offset_shift_eV": {"r2SCAN": null}}, {"relaxed_in": "r2SCAN", "place": "the first atomic layer of InP", "sort": "in place of In", "height_over_the_boundary_A": -0.8, "neighbours": "2 P at 2.62 Å and 2 As at 2.69 Å", "replaces_atom": 75, "counts_as_the_interface": true, "energy_eV": {"r2SCAN": 0.08}, "band_offset_shift_eV": {"r2SCAN": null}}, {"relaxed_in": "r2SCAN", "place": "the second atomic layer of In₀.₅Ga₀.₅As", "sort": "in place of In", "height_over_the_boundary_A": 2.2, "neighbours": "4 As at 2.67 to 2.68 Å", "replaces_atom": 81, "counts_as_the_interface": true, "energy_eV": {"r2SCAN": 0.0, "HSE06": 0.0}, "band_offset_shift_eV": {"r2SCAN": null, "HSE06": null}}, {"relaxed_in": "r2SCAN", "place": "the second atomic layer of In₀.₅Ga₀.₅As", "sort": "in place of Ga", "height_over_the_boundary_A": 2.3, "neighbours": "4 As at 2.67 to 2.68 Å", "replaces_atom": 83, "counts_as_the_interface": true, "energy_eV": {"r2SCAN": 0.04, "HSE06": 0.04}, "band_offset_shift_eV": {"r2SCAN": null, "HSE06": null}}, {"relaxed_in": "r2SCAN", "place": "the interior of In₀.₅Ga₀.₅As", "sort": "in place of In", "height_over_the_boundary_A": 14.0, "neighbours": "4 As at 2.65 to 2.66 Å", "replaces_atom": 113, "counts_as_the_interface": false, "energy_eV": {"r2SCAN": -0.03}}, {"relaxed_in": "r2SCAN", "place": "the interior of In₀.₅Ga₀.₅As", "sort": "in place of Ga", "height_over_the_boundary_A": 14.0, "neighbours": "4 As at 2.68 Å", "replaces_atom": 115, "counts_as_the_interface": false, "energy_eV": {"r2SCAN": -0.04, "HSE06": -0.04}}], "change_in_an_electrons_potential_energy": {"about": "In r²SCAN, with the dopant on that lowest site: the median over the other atoms in slices of 4 Å, against the deep atoms of InP.", "height_over_the_boundary_A": [-26, -22, -19, -14, -10, -6, -2, 2, 6, 10, 14, 18, 22, 26, 29], "eV": [0.09, 0.07, 0.04, 0.0, -0.06, -0.11, -0.19, -0.23, -0.18, -0.06, 0.03, 0.07, 0.09, 0.1, 0.1]}, "why_null": ["For r²SCAN's shift, HSE06's shift, the lower density's shift and a shift in sites: the doped cell has a partly filled band or bent bands, so that the shift depends on where it's read."], "structures": {"about": "Cartesian positions in Å, both relaxed in r²SCAN. The doped one has the lowest site at the interface, and began from PET-MAD's relaxed structure. Atoms count from 1.", "cell": [[8.3534, 0.0, 0.0], [0.0, 8.3534, 0.0], [0.0, 0.0, 59.037]], "boundary_z": 28.12, "clean": ["In 0.000 0.000 0.768", "In 4.177 4.177 0.768", "In 4.176 0.000 0.716", "In 0.000 4.177 0.716", "P 2.101 0.021 2.221", "P 6.277 4.197 2.221", "P 6.252 -0.022 2.221", "P 2.076 4.154 2.221", "In 2.088 2.088 3.721", "In 6.265 6.264 3.720", "In 2.088 6.264 3.679", "In 6.265 2.088 3.679", "P 4.186 2.090 5.176", "P 0.010 6.267 5.176", "P 4.166 6.262 5.176", "P -0.011 2.085 5.176", "In 0.000 -0.001 6.656", "In 4.176 4.176 6.656", "In 4.176 -0.001 6.651", "In 0.000 4.176 6.650", "P 2.089 0.001 8.130", "P 6.266 4.178 8.130", "P 6.264 -0.003 8.130", "P 2.087 4.174 8.130", "In 2.088 2.087 9.609", "In 6.265 6.264 9.609", "In 2.088 6.264 9.604", "In 6.264 2.088 9.604", "P 4.177 2.088 11.083", "P 0.001 6.264 11.083", "P 4.175 6.264 11.083", "P -0.002 2.087 11.083", "In -0.001 -0.001 12.560", "In 4.176 4.176 12.560", "In 4.176 -0.001 12.560", "In 0.000 4.176 12.560", "P 2.088 -0.001 14.037", "P 6.264 4.176 14.037", "P 6.265 -0.001 14.037", "P 2.088 4.176 14.037", "In 2.088 2.088 15.514", "In 6.264 6.264 15.514", "In 2.088 6.264 15.514", "In 6.264 2.088 15.514", "P 4.176 2.087 16.990", "P -0.001 6.263 16.990", "P 4.176 6.265 16.990", "P 0.000 2.089 16.990", "In -0.001 -0.001 18.465", "In 4.176 4.176 18.465", "In 4.176 -0.001 18.469", "In -0.001 4.176 18.469", "P 2.085 -0.002 19.944", "P 6.262 4.175 19.944", "P 6.267 0.001 19.944", "P 2.090 4.178 19.944", "In 2.087 2.088 21.418", "In 6.264 6.265 21.418", "In 2.088 6.265 21.423", "In 6.264 2.088 21.423", "P 4.173 2.078 22.897", "P -0.004 6.255 22.897", "P 4.178 6.275 22.898", "P 0.002 2.098 22.898", "In -0.001 0.000 24.353", "In 4.175 4.177 24.353", "In 4.176 0.000 24.395", "In -0.001 4.177 24.395", "P 2.066 -0.012 25.853", "P 6.242 4.165 25.853", "P 6.285 0.013 25.853", "P 2.109 4.189 25.853", "In 2.088 2.089 27.306", "In 6.264 6.266 27.306", "In 2.088 6.266 27.358", "In 6.265 2.089 27.358", "As 4.150 1.977 28.914", "As -0.026 6.154 28.914", "As 4.202 6.379 28.914", "As 0.026 2.202 28.914", "In -0.002 0.001 30.340", "In 4.175 4.178 30.341", "Ga 4.175 0.001 30.397", "Ga -0.001 4.178 30.397", "As 2.157 -0.106 31.833", "As 6.334 4.071 31.833", "As 6.193 0.108 31.834", "As 2.017 4.284 31.834", "In 2.087 2.089 33.274", "In 6.263 6.266 33.274", "Ga 2.087 6.266 33.320", "Ga 6.264 2.090 33.320", "As 4.248 2.003 34.763", "As 0.071 6.180 34.763", "As 4.103 6.353 34.763", "As -0.073 2.176 34.763", "In -0.001 0.001 36.225", "In 4.175 4.178 36.225", "Ga 4.176 0.001 36.231", "Ga -0.001 4.178 36.231", "As 2.169 -0.085 37.693", "As 6.346 4.092 37.693", "As 6.182 0.087 37.693", "As 2.005 4.264 37.694", "In 2.087 2.089 39.156", "In 6.264 6.266 39.156", "Ga 2.087 6.266 39.161", "Ga 6.264 2.089 39.162", "As 4.258 2.006 40.624", "As 0.081 6.183 40.624", "As 4.094 6.350 40.624", "As -0.083 2.173 40.624", "In -0.001 0.001 42.090", "In 4.176 4.178 42.090", "Ga 4.175 0.001 42.090", "Ga -0.001 4.178 42.090", "As 2.171 -0.082 43.555", "As 6.347 4.094 43.555", "As 6.181 0.084 43.555", "As 2.004 4.261 43.555", "In 2.088 2.089 45.021", "In 6.264 6.266 45.021", "Ga 2.088 6.266 45.021", "Ga 6.265 2.089 45.021", "As 4.260 2.006 46.486", "As 0.083 6.183 46.486", "As 4.093 6.348 46.487", "As -0.084 2.171 46.487", "In -0.001 0.000 47.954", "In 4.176 4.177 47.954", "Ga 4.176 0.000 47.950", "Ga -0.001 4.177 47.950", "As 2.174 -0.081 49.417", "As 6.350 4.095 49.417", "As 6.178 0.083 49.417", "As 2.002 4.259 49.417", "In 2.088 2.089 50.886", "In 6.265 6.266 50.885", "Ga 2.088 6.265 50.879", "Ga 6.265 2.089 50.880", "As 4.263 2.015 52.348", "As 0.086 6.192 52.348", "As 4.090 6.338 52.348", "As -0.087 2.161 52.348", "In 0.000 0.000 53.837", "In 4.177 4.176 53.837", "Ga 4.176 0.000 53.791", "Ga 0.000 4.176 53.791", "As 2.195 -0.071 55.278", "As 6.372 4.106 55.278", "As 6.158 0.070 55.277", "As 1.981 4.247 55.277", "In 2.088 2.088 56.770", "In 6.265 6.265 56.770", "Ga 2.088 6.264 56.714", "Ga 6.265 2.088 56.714", "As 4.289 2.114 58.197", "As 0.112 6.291 58.197", "As 4.064 6.239 58.197", "As -0.112 2.062 58.197"], "doped": ["In 0.004 -0.014 0.778", "In 4.180 4.163 0.778", "In 4.180 -0.014 0.725", "In 0.003 4.163 0.725", "P 2.105 0.008 2.229", "P 6.281 4.185 2.229", "P 6.256 -0.035 2.229", "P 2.079 4.141 2.229", "In 2.092 2.075 3.726", "In 6.269 6.251 3.726", "In 2.092 6.251 3.683", "In 6.269 2.075 3.683", "P 4.191 2.078 5.180", "P 0.014 6.255 5.180", "P 4.170 6.249 5.180", "P -0.007 2.073 5.180", "In 0.004 -0.013 6.656", "In 4.181 4.164 6.656", "In 4.181 -0.013 6.651", "In 0.004 4.164 6.651", "P 2.094 -0.010 8.128", "P 6.271 4.167 8.129", "P 6.268 -0.015 8.128", "P 2.091 4.162 8.129", "In 2.093 2.076 9.604", "In 6.270 6.253 9.604", "In 2.093 6.253 9.600", "In 6.270 2.076 9.600", "P 4.183 2.076 11.076", "P 0.006 6.254 11.077", "P 4.180 6.254 11.076", "P 0.004 2.076 11.077", "In 0.005 -0.011 12.552", "In 4.182 4.165 12.549", "In 4.182 -0.011 12.551", "In 0.005 4.165 12.550", "P 2.094 -0.011 14.027", "P 6.269 4.166 14.024", "P 6.270 -0.011 14.027", "P 2.094 4.166 14.024", "In 2.095 2.079 15.499", "In 6.270 6.253 15.499", "In 2.095 6.253 15.499", "In 6.270 2.079 15.499", "P 4.182 2.078 16.976", "P 0.006 6.252 16.972", "P 4.183 6.255 16.975", "P 0.006 2.082 16.972", "In 0.006 -0.010 18.437", "In 4.183 4.167 18.449", "In 4.183 -0.010 18.449", "In 0.006 4.167 18.451", "P 2.089 -0.011 19.917", "P 6.270 4.166 19.927", "P 6.277 -0.008 19.917", "P 2.095 4.168 19.927", "In 2.092 2.075 21.393", "In 6.273 6.260 21.393", "In 2.091 6.260 21.397", "In 6.274 2.075 21.398", "P 4.181 2.061 22.866", "P 0.003 6.247 22.877", "P 4.184 6.275 22.866", "P 0.009 2.088 22.878", "In 0.006 -0.010 24.333", "In 4.182 4.168 24.304", "In 4.183 -0.009 24.370", "In 0.006 4.167 24.372", "P 2.074 -0.021 25.838", "P 6.241 4.157 25.817", "P 6.292 0.001 25.838", "P 2.124 4.178 25.817", "In 2.100 2.087 27.278", "In 6.264 6.247 27.279", "In 2.109 6.246 27.325", "In 6.256 2.088 27.324", "As 4.154 1.971 28.902", "As -0.013 6.091 28.883", "As 4.211 6.363 28.904", "As 0.025 2.245 28.883", "Sn 0.005 -0.008 30.320", "In 4.181 4.167 30.340", "Ga 4.182 -0.009 30.377", "Ga 0.005 4.168 30.426", "As 2.192 -0.132 31.857", "As 6.334 4.064 31.845", "As 6.171 0.112 31.858", "As 2.029 4.270 31.845", "In 2.092 2.079 33.297", "In 6.271 6.255 33.297", "Ga 2.099 6.236 33.356", "Ga 6.264 2.098 33.357", "As 4.246 1.992 34.791", "As 0.077 6.168 34.784", "As 4.116 6.341 34.792", "As -0.068 2.166 34.785", "In 0.005 -0.010 36.252", "In 4.181 4.166 36.261", "Ga 4.181 -0.010 36.262", "Ga 0.005 4.167 36.264", "As 2.174 -0.097 37.720", "As 6.353 4.073 37.723", "As 6.189 0.074 37.720", "As 2.008 4.257 37.724", "In 2.092 2.080 39.183", "In 6.271 6.250 39.183", "Ga 2.088 6.256 39.194", "Ga 6.275 2.074 39.194", "As 4.264 1.992 40.648", "As 0.083 6.170 40.656", "As 4.099 6.337 40.648", "As -0.074 2.159 40.655", "In 0.005 -0.012 42.121", "In 4.182 4.164 42.113", "Ga 4.182 -0.012 42.116", "Ga 0.005 4.164 42.119", "As 2.178 -0.097 43.582", "As 6.352 4.080 43.580", "As 6.185 0.072 43.582", "As 2.012 4.248 43.580", "In 2.094 2.076 45.045", "In 6.270 6.252 45.045", "Ga 2.095 6.252 45.046", "Ga 6.269 2.076 45.046", "As 4.264 1.994 46.511", "As 0.089 6.170 46.508", "As 4.099 6.334 46.511", "As -0.078 2.158 46.509", "In 0.005 -0.013 47.975", "In 4.181 4.164 47.978", "Ga 4.181 -0.013 47.972", "Ga 0.005 4.164 47.971", "As 2.179 -0.095 49.438", "As 6.356 4.082 49.438", "As 6.184 0.069 49.438", "As 2.007 4.246 49.438", "In 2.093 2.075 50.904", "In 6.269 6.252 50.904", "Ga 2.093 6.252 50.899", "Ga 6.270 2.075 50.899", "As 4.267 2.003 52.365", "As 0.091 6.180 52.366", "As 4.095 6.324 52.366", "As -0.082 2.148 52.366", "In 0.004 -0.013 53.854", "In 4.181 4.163 53.853", "Ga 4.181 -0.013 53.806", "Ga 0.004 4.164 53.807", "As 2.200 -0.083 55.292", "As 6.376 4.093 55.292", "As 6.162 0.057 55.292", "As 1.986 4.234 55.292", "In 2.092 2.075 56.784", "In 6.269 6.252 56.784", "Ga 2.092 6.252 56.726", "Ga 6.269 2.075 56.726", "As 4.293 2.101 58.209", "As 0.116 6.278 58.208", "As 4.068 6.225 58.209", "As -0.109 2.048 58.209"]}, "run_times": ["r²SCAN relaxation in our DFT code, 23 runs (160 atoms): 236 to 809 s each on 16 vCPUs (AMD EPYC).", "search of the dopant's sites with the learned potential PET-MAD (160 atoms): 129 s on 16 vCPUs (Intel Xeon).", "r²SCAN single point in our DFT code, 12 runs (2 to 160 atoms): 6 to 117 s each on 16 vCPUs (AMD EPYC).", "r²SCAN single point in our DFT code, 17 runs (160 atoms): 228 to 639 s each on 32 vCPUs (AMD EPYC).", "HSE06 single point in our DFT code, 10 runs (160 atoms): 153 to 231 s each on 32 vCPUs (AMD EPYC).", "HSE06 single point in our DFT code, 2 runs (2 atoms): 9 to 14 s each on 16 vCPUs (AMD EPYC).", "r²SCAN relaxation in our DFT code, 4 runs (320 atoms): 201 to 402 s each on 32 vCPUs (AMD EPYC).", "r²SCAN single point in our DFT code, 4 runs (320 atoms): 320 to 1,176 s each on 60 vCPUs (AMD EPYC, Intel Xeon).", "r²SCAN band edges of a bulk crystal in our DFT code, 4 runs (2 to 8 atoms): 5 to 19 s each on 16 vCPUs (AMD EPYC).", "HSE06 band edges of a bulk crystal in our DFT code, 2 runs (2 to 8 atoms): 9 to 37 s each on 16 vCPUs (AMD EPYC)."]}